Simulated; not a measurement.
{"material": "A free film of rutile (P4₂/mnm) SnO2 with (100) faces, 3 layers of cations thick, at its crystal's own lattice, bare", "series": ["A free film of rutile (P4₂/mnm) SnO2 with (100) faces, at its crystal's own lattice, bare. What changes is the thickness.", "A free film of a compound in the phase rutile (P4₂/mnm) with (100) faces, 3 layers of cations thick, at its crystal's own lattice, bare. What changes is the compound."], "method": "Plane-wave PAW DFT in VASP 6.6.1, with static nuclei and a 600 eV cutoff, on a neutral periodic film of Sn3O6 with 14 Å of vacuum and a dipole correction. It was cut from the crystal's r²SCAN+rVV10 structure (indexed on a cell of 4.748, 4.748 and 3.201 Å at 90.0°, 90.0° and 90.0°), with a face of 3.201 × 4.748 Å at 90.0°. Energies are on a 5×2 k-mesh that is shifted off Γ. Levels are on a 6×4 one with Γ, which can miss a band's edge, and so are HSE06's energies, as differences from r²SCAN+rVV10's. One-shot HSE06 is HSE06's energy and levels on r²SCAN+rVV10's orbitals, without self-consistency. There is no vibrational energy, substrate or electrode. The learned potential PET-MAD, with an electrostatic term of ours, relaxed 134 arrangements of a face on 1 cut between the layers of cations, with the inside held, and then 10 whole films. With its steps, r²SCAN+rVV10 relaxed 1 structure. No larger cell was searched, and no other phase unless the film fell into it. Every atom was free, with no symmetry. The other functionals' values are single points on that structure and on its crystal's. By our own marks, a film keeps its phase if at most a twentieth of its middle layers' bonds break, as few are new, and as vectors they lie within 0.35 Å of the crystal's on average. A bond that moves by over 1.2 Å counts as broken.", "known_errors": ["r²SCAN+rVV10's bare surface energies, as means over Wulff shapes, against 17 measured on oxides, nearly all by calorimetry on powders: 28% off on average (our mark is 25%), and 7 are too large in size; the changes between them are 79% off (mark 50%), and 37 of 49 go the right way. This missed our marks. The measurements disagree too: monoclinic ZrO2 has 3.45 J/m² by its heat of solution (Radha et al., 2009), and 1.93 by that of adsorbing water (Drazin and Castro, 2015).", "r²SCAN+rVV10's shifts of the outer atoms, against 18 from diffraction on TiO2, Al2O3, MgO and ZnO: 64% off on average (our mark is 40%), and 12 are too large in size; 16 of 18 have the right sign. This missed our marks.", "The crystals' ionisation energies in HSE06, one-shot or self-consistent, against 9 from photoemission on oxides and GaN: 7% off on average (our mark is 10%), and 3 are too large in size; the changes between them are 71% off (mark 50%), and 24 of 27 go the right way. This missed our marks.", "A search with twice the effort, from another seed, found a lower form, by over 0.02 J/m², in 0 of 40 bare films that keep their phase. The largest gain was 0.00 J/m², or 0% of their mean surface energy.", "The records give the forms so found, but a film with no such start may have missed as much.", "In PBEsol, Quantum ESPRESSO's energies for each area differ from VASP's by 1.1% on average, in 82 of our bare films.", "On average over the 16 of our bare SnO2 films that had both, one-shot HSE06 differs from self-consistent HSE06 by 1.1% in the energy for each area, +0.05 eV (+0.6%) in the ionisation energy and +0.01 eV (+0.5%) in the gap."], "thickness_at_the_crystal's_density_nm": 0.71, "r²SCAN+rVV10_phase": "Of the 12 bonds that its middle has as cut, it has broken 0, and it has made 0 new. As vectors they lie 0.18 Å from the crystal's. The coordination there is 6.0. So it keeps its phase.", "energies": {"about": "The film's energy over that of its crystal, for the area of its two faces, so it's their mean.", "surface_energy_J_per_m2": {"r²SCAN+rVV10": 1.672, "r²SCAN": 1.453, "PBEsol": 1.269, "LDA": 1.534, "one-shot HSE06": 1.342, "HSE06": 1.325, "spread_as_percent_of_the_main_value": 24}, "the_compound's_usual_phase": "rutile (P4₂/mnm)", "the_film's_energy_over_that_phase's_crystal_meV_per_cation": {"r²SCAN+rVV10": 1057.1, "r²SCAN": 918.6, "PBEsol": 802.1, "LDA": 969.9, "one-shot HSE06": 848.7, "HSE06": 838.0}}, "r²SCAN+rVV10_stress": {"about": "The film's stress beyond its crystal's, as the mean of its two faces. It's positive where a face would shrink, and x is along the cell's first axis.", "surface_stress_N_per_m": {"xx": 4.78, "yy": -0.32, "xy": 0.0}}, "levels_eV": {"the_top's_vacuum_over_the_bottom's": {"r²SCAN+rVV10": 0.0, "r²SCAN": 0.0, "PBEsol": 0.0, "LDA": 0.0, "HSE06": 0.0}, "about_the_edges": "Against the vacuum beside each face. The film's own edges are its last filled and first empty levels, wherever in the film they lie. The crystal's edges are those of the bulk, placed by the mean potential at the middle layers' cations, so they leave out surface states and confinement.", "the_film's_own_edges": {"r²SCAN+rVV10": {"top": {"ionisation_energy": 8.28, "electron_affinity": 6.13}, "bottom": {"ionisation_energy": 8.27, "electron_affinity": 6.13}, "gap": 2.14}, "one-shot HSE06": {"top": {"ionisation_energy": 9.02, "electron_affinity": 5.94}, "bottom": {"ionisation_energy": 9.02, "electron_affinity": 5.94}, "gap": 3.08}, "HSE06": {"top": {"ionisation_energy": 8.99, "electron_affinity": 5.92}, "bottom": {"ionisation_energy": 8.99, "electron_affinity": 5.92}, "gap": 3.07}}, "the_crystal's_edges": {"r²SCAN+rVV10": {"top": {"ionisation_energy": 8.28, "electron_affinity": 6.5}, "bottom": {"ionisation_energy": 8.27, "electron_affinity": 6.5}, "gap": 1.78}, "one-shot HSE06": {"top": {"ionisation_energy": 9.15, "electron_affinity": 6.28}, "bottom": {"ionisation_energy": 9.15, "electron_affinity": 6.28}, "gap": 2.87}, "HSE06": {"top": {"ionisation_energy": 9.17, "electron_affinity": 6.29}, "bottom": {"ionisation_energy": 9.17, "electron_affinity": 6.29}, "gap": 2.88}}}, "r²SCAN+rVV10_structure": {"about": "Coordinations are Hoppe's effective ones, with their weighted bond lengths. An anion's charge is Bader's, with its hydrogens'. A face's anions are those down to 1.2 Å under its outer layer of cations.", "space_group_within_0.05_A": "P2/m", "its_cut_leaves_two_like_faces": true, "the_crystal": {"coordination": 6.0, "bond_A": 2.061, "bader_charge_e": 2.6, "anions": ["4 O on 3 cations at 2.06 Å, -1.30 e"]}, "layers_of_cations_from_the_top": {"coordination": [4.9, 6.0, 4.9], "bond_A": [2.047, 2.061, 2.047], "bader_charge_e": [2.45, 2.58, 2.45]}, "spacings_between_them_A": [2.398, 2.398], "their_changes_from_the_crystal's_percent": [1.0, 1.0], "each_face's_anions_and_any_foreign_ones_inside": {"top": ["1 O on 2 cations at 2.00 Å, -1.16 e", "1 O on 3 cations at 2.10 Å, -1.27 e"], "bottom": ["1 O on 2 cations at 2.00 Å, -1.16 e", "1 O on 3 cations at 2.10 Å, -1.27 e"]}, "cell_A": [[3.201, 0.0, 0.0], [0.0, 4.748, 0.0], [0.0, 0.0, 20.8]], "fractional_positions": {"O": "0.4975 0.1446 0.6640; 0.4975 0.7685 0.5760; 0.9975 0.2842 0.5406; 0.9975 0.7093 0.4593; 0.4975 0.2250 0.4240; 0.4975 0.8486 0.3360", "Sn": "0.9975 0.0094 0.6153; 0.4975 0.4968 0.5000; 0.9975 0.9841 0.3847"}}, "run_times": ["a crystal's r²SCAN+rVV10 relaxation in VASP, with steps from PET-MAD, 2 runs (6 to 12 atoms): 398 to 861 s each on 16 vCPUs (AMD EPYC).", "a search of the faces with the learned potential PET-MAD, 2 runs (9 atoms): 53 to 97 s each on 16 vCPUs (AMD EPYC).", "a film's r²SCAN+rVV10 relaxation in VASP, with steps from PET-MAD (9 atoms): 629 s on 8 vCPUs (AMD EPYC).", "a film's single points in VASP, in r²SCAN+rVV10, r²SCAN, PBEsol and the LDA, with Bader's charges by critic2 (9 atoms): 436 s on 8 vCPUs (Intel Xeon).", "a film's one-shot HSE06 single point in VASP, after one in r²SCAN+rVV10 (9 atoms): 341 s on 8 vCPUs (Intel Xeon).", "a film's HSE06 single point in VASP, after one in r²SCAN+rVV10 (9 atoms): 1,767 s on 16 vCPUs (AMD EPYC).", "a crystal's single points in VASP, in r²SCAN+rVV10, r²SCAN, PBEsol and the LDA, with Bader's charges by critic2 (6 atoms): 162 s on 8 vCPUs (AMD EPYC).", "a crystal's one-shot HSE06 single point in VASP, after one in r²SCAN+rVV10, 2 runs (6 atoms): 343 to 353 s each on 16 vCPUs (AMD EPYC).", "a crystal's HSE06 single point in VASP, after one in r²SCAN+rVV10, 2 runs (6 atoms): 7,764 to 9,553 s each on 32 vCPUs (AMD EPYC).", "a crystal's single points in VASP, in r²SCAN+rVV10, r²SCAN, PBEsol and the LDA, with Bader's charges by critic2 (6 atoms): 265 s on 16 vCPUs (Intel Xeon)."]}